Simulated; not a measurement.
{"formula": "Li3CuO2", "space_group": "Ibam", "property": "electric field gradients and quadrupole couplings", "method": {"name": "r²SCAN", "program": "dft", "known_error": "In our tests on 74 crystals, 83 quadrupole couplings of various elements lay typically 10% from the measured ones, and within 25% four times in five, though small ones can be far off."}, "notes": ["The gradients are for atoms at rest. Vzz is the tensor's principal value of largest size. A coupling is the size of eQVzz/h, for the isotope's tabulated quadrupole moment Q (Stone, IAEA, INDC(NDS)-0833, 2021). A site's number counts its element's sites in the structure's order.", "The remaining notes are on the crystal's structure and ground state.", "r²SCAN binds monovalent Cu in oxides too weakly against divalent Cu and the metal, by about 0.1 eV for each Cu atom in our test against measurement. So it makes Cu₂O unstable against CuO and Cu, though the real one is stable.", "r²SCAN puts Cu's and Ag's filled d levels too high, so such a compound's gap is typically 0.8 to 1.5 eV too narrow, and can close."], "structure": {"cell": {"a": 4.685, "b": 9.33, "c": 5.008}, "sites": [["Li", "4a", 0, 0, 0.25], ["Li", "8g", 0, 0.2568, 0.25], ["Cu", "4d", 0.5, 0, 0], ["O", "8j", 0.2173, 0.1384, 0]], "relaxed_in": "r²SCAN", "starting_structure": "a calculated one from the Alexandria database"}, "values": {"sites": {"Li1": {"Vzz_1e21_V_per_m2": 0.058, "asymmetry": 0.22, "isotope": "7Li", "quadrupole_coupling_size_MHz": 0.056, "highest_NQR_line_MHz": 0.028}, "Li2": {"Vzz_1e21_V_per_m2": -0.058, "asymmetry": 0.24, "isotope": "7Li", "quadrupole_coupling_size_MHz": 0.056, "highest_NQR_line_MHz": 0.028}, "Cu": {"Vzz_1e21_V_per_m2": -9.72, "asymmetry": 0.78, "Vzz_axis": "towards a neighbouring O", "isotope": "63Cu", "quadrupole_coupling_size_MHz": 51.7, "highest_NQR_line_MHz": 28.4}, "O": {"Vzz_1e21_V_per_m2": 4.86, "asymmetry": 0.15, "isotope": "17O", "quadrupole_coupling_size_MHz": 3.01, "highest_NQR_line_MHz": 0.898}}}, "ground_state": {"method": "r²SCAN", "program": "dft", "energy_above_hull_meV_per_atom": 22, "magnetic_order": "none"}, "notes_on_the_results": {"notes": ["By Löwdin's projections, Cu's d orbitals hold 9.68 electrons, and dxy + dx²−y² − (dxz + dyz)/2 − dz² is +0.28, with z along the axis of Vzz. These counts move charge from anions to cations, so they compare only between sites with like neighbours, and to about 0.03 electron. A positive imbalance makes Vzz more positive, but uneven p orbitals, which aren't counted, often outweigh it."]}, "run_times": {"this_property": ["r²SCAN single point with electric field gradients (12 atoms, 320 k-points): 10 s on 4 vCPUs (Intel Xeon).", "r²SCAN single point (12 atoms, 320 k-points): 16 s on 4 vCPUs (Intel Xeon).", "Together these used 1.7 vCPU-minutes."]}}